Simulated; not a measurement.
{"formula": "Cs3AcSb2Te6", "space_group": "C2/m", "property": "Mössbauer parameters", "of": {"nucleus": "121Sb"}, "method": {"name": "r²SCAN+rVV10", "program": "dft", "known_error": "In our tests its isomer shifts missed 16 measured ones by 0.5 mm/s on average, and its quadrupole couplings missed 83 measured ones of various elements, three of them Sb's, by 10% in the median."}, "notes": ["The parameters are for atoms at rest. Velocities are for the γ ray of 37.13 keV. The coupling is eQVzz, for the ground level's tabulated quadrupole moment Q of −543 mb (Stone, IAEA, INDC(NDS)-0833, 2021).", "The isomer shift is against InSb, from the density at the nucleus by a straight line that is fitted to the measured shifts of 16 sites. In our tests that line put InSb itself at +0.47 mm/s, and not at zero. How well it ranks similar crystals hasn't been tested.", "Spin–orbit coupling is left out, which can move the gradients at and beside Sb and Te. In our tests it moved some heavy elements' by next to nothing, and Bi's in Bi₂Se₃ by over half.", "The remaining notes are on the crystal's structure and ground state.", "The gap in r²SCAN+rVV10 is typically 20 to 30% too narrow, by our tests.", "With spin–orbit coupling a gap in r²SCAN+rVV10 is usually too narrow, so it needn't be nearer the real one than the gap without."], "values": {"sites": {"Sb": {"isomer_shift_mm_per_s": -7.29, "quadrupole_coupling_mm_per_s": 0.78, "Vzz_1e21_V_per_m2": -1.78, "asymmetry": 0.01, "Vzz_axis": "at 55° to its shortest bond (to Te)"}}}, "structure": {"cell": {"a": 8.021, "b": 13.884, "c": 9.283, "beta": 106.8}, "sites": [["Cs", "2a", 0, 0, 0], ["Cs", "4g", 0, 0.3402, 0], ["Ac", "2d", 0, 0.5, 0.5], ["Sb", "4h", 0, 0.1672, 0.5], ["Te", "4i", 0.2104, 0, 0.6923], ["Te", "8j", 0.2425, 0.3233, 0.6957]], "relaxed_in": "r²SCAN+rVV10", "starting_structure": "a calculated one from the Alexandria database"}, "ground_state": {"method": "r²SCAN+rVV10", "program": "dft", "energy_above_hull_meV_per_atom": 31, "magnetic_order": "none"}, "notes_on_the_results": {"notes": ["By Löwdin's projections, Sb's valence shell holds 1.96 s and 2.56 p electrons, of which the p orbital along the axis of Vzz holds 0.87 electrons, and the two across it 0.85 each on average. These counts move charge from anions to cations, so they compare only between sites with like neighbours, and to about 0.03 electron. In our tests an imbalance of under 0.2 electron followed the gradient poorly. In a few test crystals an s electron was worth about −19 mm/s of shift, and a p electron +1."]}, "run_times": {"this_property": ["r²SCAN+rVV10 single point with electric field gradients (12 atoms, 100 k-points): 26 s on 16 vCPUs (Intel Xeon).", "r²SCAN+rVV10 single point (12 atoms, 100 k-points): 40 s on 16 vCPUs (Intel Xeon).", "Together these used 18 vCPU-minutes."]}}